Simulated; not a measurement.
{"formula": "Sm4GaSbS9", "space_group": "Aea2", "property": "relaxed structure and ground state", "method": {"name": "PBE+D3", "program": "our DFT code", "in_general": "The crystal is relaxed with density functional theory in our DFT code, a plane-wave PAW code, using PBE+D3, with spin. That is PBE, a GGA functional, with the D3(BJ) correction for dispersion forces. DFT starts from a learned potential's guess (PET-MAD or PET-OMat) where that lies near the starting structure, and from the starting structure too where the guess goes far. A few collinear magnetic orders are tried wherever a moment survives, and the relaxation keeps the starting symmetry unless such an order lowers it. All this is at 0 K, for perfectly ordered crystals, without zero-point energy, spin–orbit coupling or a Hubbard U.", "caveats": ["Sm's empty 4f level may really lie below the conduction band, and narrow the gap.", "Holding 4f in the core can leave false steps in formation energy against La and Lu, which keep it in the valence. We haven't measured them in PBE+D3. A frozen 4f shell overstates the lanthanides' contraction. In our r²SCAN tests against measured cells, insulators' volumes were typically 2% too large with Pr or Nd and 1 to 2% too small with Dy to Tm, against 0.5% too large with Y, La or Lu.", "Our PAW files hold the 4f electrons of Sm in the core, as those of a trivalent ion, so its 4f moments and levels are left out unless a method treats that shell by name."]}, "notes": ["Sm is calculated as trivalent, with its 4f electrons held in the core, so their moment and levels are left out. Its PAW file is pslibrary's, regenerated by Quantum ESPRESSO 7.5's atomic code with an added f projector that was set by agreement with VASP."], "structure": {"cell": {"a": 13.597, "b": 13.907, "c": 14.115}, "sites": [["Sm", "8b", 0.1021, 0.1729, 0], ["Sm", "8b", 0.1028, 0.1101, 0.4469], ["Sm", "8b", 0.1809, 0.1663, 0.7172], ["Sm", "8b", 0.1835, 0.3911, 0.4897], ["Ga", "8b", 0.0923, 0.3957, 0.2268], ["Sb", "8b", 0.113, 0.4192, 0.7583], ["S", "4a", 0, 0, 0.0065], ["S", "4a", 0, 0, 0.634], ["S", "8b", 0.0058, 0.1965, 0.8219], ["S", "8b", 0.0662, 0.2523, 0.5763], ["S", "8b", 0.0805, 0.0943, 0.2476], ["S", "8b", 0.1009, 0.4079, 0.9334], ["S", "8b", 0.1912, 0.303, 0.1317], ["S", "8b", 0.199, 0.4889, 0.3143], ["S", "8b", 0.2444, 0.2347, 0.3831], ["S", "8b", 0.2491, 0.0567, 0.0702]], "relaxed_in": "PBE+D3", "starting_structure": "a measured one from the Crystallography Open Database", "before_relaxation": {"space_group": "Aea2", "cell": {"a": 13.64, "b": 13.983, "c": 14.166}, "sites": [["Sm", "8b", 0.101, 0.1722, 0], ["Sm", "8b", 0.1038, 0.1119, 0.4441], ["Sm", "8b", 0.1811, 0.1655, 0.7157], ["Sm", "8b", 0.1855, 0.391, 0.4881], ["Ga", "8b", 0.0925, 0.395, 0.2263], ["Sb", "8b", 0.1131, 0.421, 0.7585], ["S", "4a", 0, 0, 0.0058], ["S", "4a", 0, 0, 0.6374], ["S", "8b", 0.0054, 0.195, 0.8206], ["S", "8b", 0.068, 0.2527, 0.5737], ["S", "8b", 0.0819, 0.0933, 0.2454], ["S", "8b", 0.0998, 0.4109, 0.9306], ["S", "8b", 0.1901, 0.3033, 0.1315], ["S", "8b", 0.1982, 0.4878, 0.3125], ["S", "8b", 0.2464, 0.2344, 0.3826], ["S", "8b", 0.2498, 0.0571, 0.0682]]}}, "values": {"volume_Å3_per_atom": 22.24, "density_g_per_cm3": 5.38, "formation_energy_eV_per_atom": -1.648, "band_gap_eV": 2.15, "least_direct_gap_eV": 2.19, "magnetic_order_without_4f_moments": "none"}, "measured": ["Measured at an unlisted temperature: a = 13.640 Å, b = 13.983 Å and c = 14.166 Å (Chen et al., Journal of the American Chemical Society, 2011; COD 4105840). The relaxed volume is 1.2% smaller. In the measured cell, the relaxed fractional coordinates put every atom within 0.07 Å of its measured place."], "notes_on_the_results": {"notes": ["Relaxed Sm₄GaSbS₉: space group Aea2, 60 atoms in the primitive cell, 22.24 Å³ per atom, 5.38 g/cm³", "Neighbours: Sm1 has 7 S (6 at 2.73 to 2.86 and 1 at 3.40 Å) [1 more S at 3.67 Å]. Sm2 and Sm3 have 8 S (6 at 2.72 to 2.84 and 2 at 3.36 to 3.57 Å) [more S from 3.69 Å]. Sm4 has 8 S (7 at 2.72 to 3.05 and 1 at 3.70 Å). Ga has 4 S (1 at 2.28, 2 at 2.30 and 1 at 2.32 Å) [GaS₄ tetrahedron, angles 105 to 112°]. Sb has 4 S (2 at 2.48, 1 at 2.64 and 1 at 2.85 Å) [SbS₄, all to one side, with angles of 79 to 159°]. S1 has 4 Sm (2 at 2.78 and 2 at 2.93 Å). S2 has 2 Ga at 2.32 Å (111° apart) and 4 Sm (2 at 3.36 and 2 at 3.57 Å). S3 has 1 Ga at 2.28 Å and 4 Sm (2 at 2.83 to 2.85 and 2 at 3.54 to 3.70 Å). S4, S9 and S10 have 4 Sm at 2.72 to 2.80 Å. S5 has 2 Sb at 2.48 and 2.64 Å and 2 Sm at 2.84 and 3.42 Å. S6 has 1 Sb at 2.48 Å and 4 Sm at 2.79 to 3.40 Å. S7 has 1 Ga at 2.30 Å and 3 Sm (1 at 2.84, 1 at 2.86 and 1 at 2.90 Å). S8 has 1 Ga at 2.30 Å, 2 Sm at 2.83 Å and 1 Sb at 2.85 Å. The shortest Sm–Sb distance is 3.68 Å, Sb–Sb 3.81 Å, Sm–Ga 3.82 Å, Ga–Ga 3.84 Å and Sm–Sm 3.99 Å.", "Formation energy: −1.648 eV per atom, from rhombohedral Sm (space group R-3m), α-Ga (space group Cmce), rhombohedral Sb (space group R-3m) and orthorhombic S₈ (space group Fddd).", "Holding 4f in the core can leave false steps in formation energy against La and Lu, which keep it in the valence. We haven't measured them in PBE+D3. A frozen 4f shell overstates the lanthanides' contraction. In our r²SCAN tests against measured cells, insulators' volumes were typically 2% too large with Pr or Nd and 1 to 2% too small with Dy to Tm, against 0.5% too large with Y, La or Lu. Sm's empty 4f level may really lie below the conduction band, and narrow the gap.", "Magnetism: no moments survive from a start with parallel spins. Sm's 4f moment is left out, since its 4f electrons are held in the core.", "Band gap (PBE+D3): 2.15 eV, indirect, from a point near k = (0.31, 0.01, 0) to the zone-boundary point k = (0, 0, 1). The least direct gap is 2.19 eV, at a point near k = (0.27, 0, 0.01). Here k is in the reciprocal axes of the conventional cell."]}, "run_times": {"this_calculation": ["The learned potential PET-OMat, first guess at the structure, which DFT may not use (60 atoms): 10 s on 4 vCPUs (AMD EPYC).", "Our DFT code, PBE+D3 single point, 2 runs (60 atoms): 54 s (32 k-points) and 95 s (8 k-points, spin-polarised) on 16 vCPUs.", "Our DFT code, PBE+D3 relaxation (60 atoms, 8 k-points, 8 steps): 2.4 min on 16 vCPUs (AMD EPYC).", "Our DFT code, PBE+D3 single point with band energies, 4 runs (60 atoms, 8 k-points): from 2.4 min (bands at 26 k-points) to 6.2 min (bands at 36 k-points) on 16 vCPUs, summing to 16 min.", "s-dftd3, D3 dispersion energies at several volumes (60 atoms): 1 s on 4 vCPUs (AMD EPYC).", "Together these used 5.5 vCPU-hours."]}}